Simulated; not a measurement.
{"formula": "Tb3ReO7", "space_group": "Amm2", "property": "band gap and magnetic moments under pressure", "method": {"name": "r²SCAN, from cells of slightly less and more volume with the shape and atoms relaxed, at 0 K", "program": "our DFT code", "known_error": "In our tests of r²SCAN on nine mostly stiff crystals without moments, the gap's dE/d ln V was on average 1.0 eV from the measured one and its dE/dP 7 meV per GPa, though a soft crystal's error per GPa can be many times that, and those tests say nothing of a magnet's slopes; none of those tests used our PAW files with 4f in the core."}, "notes": ["With 4f held in the core, the band edges are those of the other electrons, and the real crystal may have a 4f level between them.", "The values leave out spin–orbit coupling.", "The remaining notes are on the crystal's structure and ground state.", "Tb is calculated as trivalent, with its 4f electrons held in the core, so their moment and levels are left out. Its PAW file is pslibrary's, regenerated with an added f projector that was set by agreement with VASP.", "Tb's filled 4f level can really lie above the anions' bands, and narrow the gap greatly.", "r²SCAN can choose the wrong magnetic order, or give one to a crystal that really has none."], "caution": "Some of these results are doubtful; see the notes after them.", "structure": {"cell": {"a": 7.385, "b": 10.467, "c": 7.446}, "sites": [["Tb", "4c", 0.247, 0, 0], ["Tb", "4d", 0, 0.222, 0.3356], ["Tb", "4e", 0.5, 0.2264, 0.749], ["Re", "4c", 0.2517, 0, 0.5435], ["O", "2a", 0, 0, 0.4537], ["O", "2b", 0.5, 0, 0.6489], ["O", "4d", 0, 0.1349, 0.0639], ["O", "4e", 0.5, 0.1323, 0.0239], ["O", "8f", 0.2119, 0.1259, 0.7421], ["O", "8f", 0.2925, 0.135, 0.3796]], "relaxed_in": "r²SCAN", "starting_structure": "a measured one from the Crystallography Open Database"}, "values": {"gap_slope_with_pressure_meV_per_GPa": -0.8, "gap_slope_with_log_volume_eV": 0.11, "least_direct_gap_slope_with_log_volume_eV": 0.33, "log_moment_slope_with_log_volume": 0.23, "hydrostatic_bulk_modulus_GPa": 135}, "ground_state": {"method": "r²SCAN", "program": "our DFT code", "energy_above_hull_meV_per_atom": 32, "band_gap_eV": 0.46, "magnetic_order_without_4f_moments": "antiferromagnetic"}, "notes_on_the_results": {"notes": ["With 2% less and more volume (steps of 0.02 in ln V), and the shape and atoms relaxed, in the same magnetic order, the pressure changes by +2.76 and −2.64 GPa, which is a bulk modulus of 135 GPa. Each 1% of volume changes a by 0.25%, b by 0.11% and c by 0.64%.", "The r²SCAN gap changes by −5 meV when squeezed and by 0 meV when stretched, so dE/d ln V is 0.11 eV and dE/dP is −0.8 meV per GPa. The two sides differ, so that slope is rough.", "The least direct gap changes by −8 meV when squeezed and by +5 meV when stretched, so its dE/d ln V is 0.33 eV and its dE/dP is −2.4 meV per GPa.", "The integral of the spin density's size, which is 0.18 μB per atom, changes by −0.50% when squeezed and by +0.44% when stretched, so d ln m/d ln V is 0.23.", "A slope of under 1 eV in the volume is within the method's error, so even its sign is unsure.", "The remaining notes are on the crystal's structure and ground state.", "The crystal's relaxation began in space group Cmcm with 22 atoms in the primitive cell, and didn't keep that symmetry.", "Against the structure on which the magnetic orders were first compared, the lowest one's relaxation strains the crystal by up to 2.5% and shifts atoms by up to 0.34 Å.", "Without a U, the gap in r²SCAN of a compound with moments on an open d shell can be several times too narrow.", "The ground state leaves out spin–orbit coupling, which is strong on Re, and can change or remove the moments, and with them the order and any gap."]}, "run_times": {"this_property": ["Our DFT code, r²SCAN relaxation in a fixed cell, 7 runs (44 atoms, 75 k-points, spin-polarised): from 2.3 min (2 steps) to 5.7 min (6 steps) on 16 vCPUs (AMD EPYC), summing to 29 min.", "Our DFT code, r²SCAN single point with band energies, 3 runs (44 atoms, 75 k-points, bands at 43 k-points, spin-polarised): 2.3 to 2.6 min each on 16 vCPUs (AMD EPYC), summing to 7.3 min.", "Together these used 9.8 vCPU-hours."]}}